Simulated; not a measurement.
{"formula": "Pb2CeCrO6", "space_group": "P2_1/c", "property": "magnetocrystalline anisotropy and orbital moments", "method": {"name": "r²SCAN with spin–orbit coupling, by second variation with a local stand-in for r²SCAN's exchange–correlation kernel in the spins' response", "program": "dft", "known_error": "On insulators with first-row d³ or high-spin d⁵ ions in our tests, it missed the measured anisotropy by up to 0.35 meV per magnetic atom."}, "notes": ["These values belong to the calculated collinear order, which may well not be the real one, and another order would have others.", "The finest k-mesh has 1,344 points, with 156 empty bands and a smearing of 0.1 eV.", "An element's sites are numbered as they come in the structure.", "The remaining notes are on the crystal's structure and ground state.", "r²SCAN+U can choose the wrong magnetic order, or give one to a crystal that really has none."], "caution": "Some of these results are doubtful; see the notes after them.", "values": {"anisotropy_constant_MJ_per_m3": null}, "structure": {"cell": {"a": 5.828, "b": 5.695, "c": 9.984, "beta": 122.52}, "sites": [["Pb", "4e", 0.2951, 0.039, 0.7615], ["Ce", "2a", 0, 0, 0], ["Cr", "2d", 0.5, 0, 0.5], ["O", "4e", 0.2264, 0.1915, 0.4901], ["O", "4e", 0.3088, 0.7224, 0.4924], ["O", "4e", 0.3168, 0.0173, 0.2644]], "relaxed_in": "r²SCAN+U (U = 1 eV on Ce and 1 eV on Cr)", "starting_structure": "a calculated one from the Alexandria database"}, "ground_state": {"method": "r²SCAN+U", "program": "dft", "energy_above_hull_meV_per_atom": 163, "magnetic_order": "ferromagnetic", "kind_of_order_is_decided_in_this_method": false}, "notes_on_the_results": {"notes": ["None of the figures below is given as a value, since r²SCAN loses the gap that the crystal has in its ground state.", "Spin–orbit coupling is added to the collinear state by second variation. In r²SCAN the spin moments within atomic spheres are Ce 0.05, Cr 1.70, O1 −0.05, O2 −0.03 μB. This calculation leaves out the U, so its moments and gap differ from the ground state's. The net spin moment gives μ₀M = 0.17 T.", "The easiest direction comes out as b. Spins along [1 0 0.60] cost 0.046 meV per magnetic atom more, and along [1 0 −0.54], the hardest, 0.058. The barrier between the first two is K = 0.053 MJ/m³, to within about 0.006 from the k-points and their smearing.", "Orbital moments within atomic spheres, in second variation, with the spins along b and then along [1 0 0.60], and positive where parallel to the atom's spin: Ce −0.017 and −0.011; Cr −0.049 and −0.024 μB.", "The remaining notes are on the crystal's structure and ground state.", "The magnetic order is undecided, since the lowest states are too close to rank with confidence.", "The gap depends on the order: in r²SCAN+U and on the same k-points, another state, with opposed spins and no net moment, has a gap of 0.41 eV.", "In our tests on oxides of tetravalent or pentavalent Cr, so narrow a gap in r²SCAN with a U was typically a quarter of HSE06's. So it may be several times too narrow, though the only one that we could set against measurement was too wide."]}, "run_times": {"this_property": ["r²SCAN single point with force-theorem magnetic anisotropy, 2 runs (20 atoms, 168 k-points, spin-polarised): 2.7 min and 8.3 min (1,344-point k-mesh for the non-self-consistent bands) on 16 vCPUs (Intel Xeon).", "pymatgen, Ewald sums of magnetic dipoles: 1 s on 4 vCPUs (AMD EPYC).", "Together these used 2.9 vCPU-hours."]}}